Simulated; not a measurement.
{"formula": "Ho2SiO5", "space_group": "P2_1/c", "property": "refractive index and optical absorption", "method": {"name": "r²SCAN by independent particles, moved to HSE06's gap, without excitons, local fields, phonons or spin–orbit coupling", "program": "our DFT code"}, "notes": ["The 4f electrons of Ho are held in the core, so every transition from or to them is missing, and the real crystal can absorb light below these onsets.", "The onsets share the error of HSE06's gap. In our tests on 19 crystals other than halides to which it gave over 6 eV, HSE06 missed the measured gap, mostly an edge of absorption, by 0.65 eV on average, and was usually too narrow.", "The remaining notes are on the crystal's structure and ground state.", "A real form can lie above another if it is made at high pressure or temperature. DFT can also misrank two forms, as r²SCAN puts rutile above anatase, and hcp Co above bcc.", "Ho is calculated as trivalent, with its 4f electrons held in the core, so their moment and levels are left out. Its PAW file is pslibrary's, regenerated with an added f projector that was set by agreement with VASP.", "The gap in r²SCAN is usually too narrow, but the 4f levels that are left out, above all Pr's and Tb's, can really lie inside a wide gap, and make the real one narrower still."], "caution": "The crystal's structure or ground state is in some doubt; see the notes after the results.", "structure": {"cell": {"a": 9.008, "b": 6.806, "c": 6.653, "beta": 105.77}, "sites": [["Ho", "4e", 0.0286, 0.125, 0.232], ["Ho", "4e", 0.3745, 0.139, 0.0573], ["Si", "4e", 0.2993, 0.5893, 0.0259], ["O", "4e", 0.1141, 0.1184, 0.9391], ["O", "4e", 0.1142, 0.6357, 0.9908], ["O", "4e", 0.2916, 0.0716, 0.3372], ["O", "4e", 0.3749, 0.0508, 0.7248], ["O", "4e", 0.3953, 0.7153, 0.5187]], "relaxed_in": "r²SCAN", "starting_structure": "a measured one from the Crystallography Open Database"}, "values": {"refractive_index_at_long_wavelengths": 1.82, "electronic_permittivity": 3.33, "refractive_index_at_589_nm": 1.84, "refractive_index_at_589_nm_by_polarisation": {"at 30° from a": 1.83, "along b": 1.84, "at 46° from c": 1.86}, "birefringence_at_long_wavelengths": 0.022, "birefringence_at_589_nm": 0.024, "abbe_number": 60, "onset_of_direct_absorption_at_1_per_μm_eV": 6.87, "onset_above_band_gap_eV": 0.36, "onset_of_direct_absorption_at_10_per_μm_eV": 7.37, "direct_absorption_at_589_nm_per_μm": 0, "efficiency_of_an_ideal_solar_cell_0.5_μm_thick_by_direct_absorption_percent": 0.0}, "ground_state": {"method": "r²SCAN", "program": "our DFT code", "energy_above_hull_meV_per_atom": 11, "magnetic_order_without_4f_moments": "none"}, "notes_on_the_results": {"notes": ["Every transition is moved up by 1.08 eV, which makes the least direct gap 6.70 eV, as in HSE06. The band gap in HSE06 is 6.51 eV, and without phonons nothing is absorbed between the two.", "The transition across r²SCAN's least direct gap, at Γ, is forbidden or nearly so: its Kane energy 2|p|²/m is under 0.01 eV. The first transition at that point whose mean Kane energy is 1 eV or more lies 0.07 eV higher.", "Some polarisation reaches 1 per μm at 6.77 eV, and at 7.10 eV all of them do, a spread of 0.33 eV. The first polarisation lies at 35° from c and the last at 6° from a, 76° apart.", "Up to 14 eV, the mean ε₂, smoothed, has a peak of 5.2 at 10.3 eV.", "The remaining notes are on the crystal's structure and ground state.", "The crystal lies 11 meV per atom above another structure of this formula, one built by analogy with a form of Dy₂SiO₅, in space group C2/c."], "on_the_method": {"known_error": "We have no test with 4f electrons held in the core, and in our tests on 54 other crystals with direct gaps over 1.2 eV, it missed the refractive index measured below the gap by 3% on average."}}, "run_times": {"this_property": ["Our DFT code, HSE06 single point with band energies (32 atoms, 18 k-points, bands at 7 k-points): 5.4 min on 16 vCPUs (AMD EPYC).", "Our DFT code, r²SCAN single point with independent-particle optics, 2 runs (32 atoms, 48 k-points): 18 s (1 k-point for the optics, 102 empty bands) and 4.1 min (134 empty bands) on 16 vCPUs (AMD EPYC).", "Together these used 2.6 vCPU-hours."]}}